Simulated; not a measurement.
{"formula": "BaNi3Si2", "space_group": "C2/m", "property": "plasma frequency and Fermi velocity", "method": {"name": "r²SCAN", "program": "The DFT code and BoltzTraP2 26.3.1", "known_error": "In our tests on 28 metals, its plasma frequencies missed the measured ones by 13% in the median and were mostly too high, most of all in the magnets Fe and FeSn, at 1.7 and 2.6 times the measured."}, "notes": ["BoltzTraP2 interpolated the bands from 770 irreducible k-points. The sums over the Fermi surface are at 300 K, without spin–orbit coupling. The plasma frequency is Drude's, unscreened. All electrons are taken to have one mean free path λ, which isn't calculated. Correlations that make electrons heavier are left out."], "values": {"plasma_frequency_eV": 3.0, "rms_fermi_velocity_1e5_m_per_s": 3.09, "resistivity_times_mean_free_path_1e-16_ohm_m2": 18.5, "lowest_plasma_frequency_eV": 1.94, "highest_plasma_frequency_eV": 3.8, "resistivity_times_mean_free_path_along_best_axis_1e-16_ohm_m2": 13.0, "resistivity_times_mean_free_path_along_worst_axis_1e-16_ohm_m2": 36.9}, "structure": {"cell": {"a": 14.784, "b": 3.877, "c": 7.917, "beta": 113.06}, "sites": [["Ba", "4i", 0.1443, 0, 0.062], ["Ni", "4i", 0.0386, 0, 0.3896], ["Ni", "4i", 0.3128, 0, 0.5498], ["Ni", "4i", 0.412, 0, 0.3698], ["Si", "4i", 0.1797, 0, 0.6324], ["Si", "4i", 0.474, 0, 0.7496]], "relaxed_in": "r²SCAN", "starting_structure": "a calculated one from the Alexandria database"}, "ground_state": {"method": "r²SCAN", "program": "dft", "energy_above_hull_meV_per_atom": 96, "magnetic_order": "none"}, "notes_on_the_results": {"notes": ["The plasma frequency is 3.80 eV along b, 2.97 at 4° from a and 1.94 at 4° from the normal to the ab plane, with a root mean square of 3.00. On their own k-mesh, these sums have 0.63 states per eV and atom at the Fermi level.", "The resistivity times λ is 13.0 × 10⁻¹⁶ Ω m² along b, 17.0 at 5° from a and 36.9 at 5° from the normal to the ab plane, with a harmonic mean of 18.5.", "The remaining notes are on the crystal's structure and ground state.", "Another structure of this formula, one from Alexandria in space group P6_3/mmc, lies 54 meV per atom below the crystal."]}, "run_times": {"this_property": ["r²SCAN single point with band energies, 5 runs (12 atoms, 200 k-points): from 16 s (bands at 112 k-points) to 29 s (bands at 770 k-points) on 16 vCPUs (Intel Xeon), summing to 1.9 min.", "BoltzTraP2, band interpolation and Boltzmann transport, 3 runs (12 atoms, 7 bands): from 4 s (112 irreducible k-points) to 6 s (770 irreducible k-points) on 4 vCPUs (AMD EPYC), summing to 15 s.", "Together these used 31 vCPU-minutes."]}}